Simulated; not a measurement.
{"formula": "TiPdPtCu", "space_group": "F-43m", "property": "orbital make-up of the electronic states", "method": {"name": "r²SCAN, with Löwdin's projections of the states", "program": "our DFT code", "known_error": "In our tests on 61 crystals, our DFT code and VASP agreed within 0.05 eV on a centre and 1 point on a share nine times in ten, but another choice of orbitals often changes a share by 10 to 60% of itself, and typically moves a centre by 0.1 eV, or by 0.3 for an early metal's d and 0.7 for a metal's p."}, "notes": ["Our DFT code projects the states on free atoms' orbitals, made orthogonal by Löwdin's method, and our own script averages over energy, so counts and shares are approximate.", "A shell's centre is the mean energy of the middle 80% of its filled states, over all its element's atoms, and its marks are the means around their 10% and 90% points. Its count includes its share of the bonds, so a formally empty shell has one too.", "Energies are from the Fermi level, and states are counted down to −12 eV, or −17 for Ti 3d. A shell may have gaps between its marks, so its centre is a mean and needn't be a level. Weight in a distant band can pull a mark far out, and the centre too.", "Densities of states are of both spins, and are converged to about 5%, except beside narrow peaks and in dips. Those at the Fermi level are averaged over about 0.1 eV, so beside a steep edge they take in its tail.", "The rest of the states lies in shells that aren't named, such as most elements' outer s, or in no orbital, as between the atoms. Most metals' empty p shells aren't projected on, so their neighbours' counts and shares take in part of that weight.", "These states are calculated without spin–orbit coupling, which would split Pt 5d."], "values": {"filled_shells": {"Ti 3d": {"electrons_per_atom": 2.7, "centre_eV": -2.83, "lower_mark_eV": -5.5, "upper_mark_eV": -0.2}, "Pd 4d": {"electrons_per_atom": 9.3, "centre_eV": -3.7, "lower_mark_eV": -5.5, "upper_mark_eV": -1.7}, "Pt 5d": {"electrons_per_atom": 9.0, "centre_eV": -4.01, "lower_mark_eV": -5.5, "upper_mark_eV": -1.8}, "Cu 3d": {"electrons_per_atom": 9.7, "centre_eV": -2.63, "lower_mark_eV": -4.6, "upper_mark_eV": -1.6}}, "states_at_the_fermi_level_per_eV_per_atom": 0.58, "mean_states_per_eV_per_atom_in_ranges_from_the_fermi_level": {"−1.5 to 0 eV": 0.53, "−0.3 to 0 eV": 0.72, "0 to 0.3 eV": 0.59, "0 to 1.5 eV": 0.85}, "shares_at_the_fermi_level_percent": {"Ti 3d": 46, "Pd 4d": 13, "Pt 5d": 12, "Cu 3d": 4, "the rest": 25}, "states_at_the_fermi_level_per_eV_per_atom_of_its_element": {"Ti 3d": 1.09, "Pd 4d": 0.3, "Pt 5d": 0.27, "Cu 3d": 0.092}}, "structure": {"cell": {"a": 6.118}, "sites": [["Ti", "4a", 0, 0, 0], ["Pd", "4c", 0.25, 0.25, 0.25], ["Pt", "4d", 0.75, 0.75, 0.75], ["Cu", "4b", 0.5, 0.5, 0.5]], "relaxed_in": "r²SCAN", "starting_structure": "a calculated one from the Alexandria database"}, "ground_state": {"method": "r²SCAN", "program": "our DFT code", "energy_above_hull_meV_per_atom": 82, "magnetic_order": "none"}, "notes_on_the_results": {"notes": ["Within 1.5 eV of the Fermi level the density of states, per eV and atom and averaged over about 0.1 eV, is highest (2.66) at the upper end of that range. Within 1.5 eV of the Fermi level it is lowest (0.20) at −0.60 eV.", "The remaining notes are on the crystal's structure and ground state.", "The crystal lies 82 meV per atom above another structure of this formula, one from OQMD in space group I-4m2."]}, "run_times": {"this_property": ["Our DFT code, r²SCAN single point with density of states (4 atoms, 10×10×10 k-mesh, 19×19×19 k-mesh for the density of states): 29 s on 4 vCPUs (Intel Xeon)."]}}